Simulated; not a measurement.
{"material": "amorphous B₄₄Si₃₄Na₂₂ oxide", "nominal_atomic_percent": {"B": 17.96, "Na": 8.98, "O": 59.18, "Si": 13.88}, "how_its_cells_were_made": "The learned potential PET-MAD-S 1.6 cooled 6 melts of about 100 atoms (starting temperature 3900 to 4400 K) at 110 to 120 K/ps, with its pressure corrected to DFT's, to 45% of their starting temperature, and then to 300 K in a few ps. VASP, in r²SCAN+rVV10 without spin, then relaxed each glass's atoms and volume at 0 K. Springs kept the hot anions from pairing. So fast a quench leaves more disorder than a real glass has, and the composition may really crystallise or unmix.", "caution": "Some of these results are doubtful; see the notes after them.", "cells": 6, "density": {"method": "The volume that VASP's r²SCAN+rVV10 gave after the learned potential's quench.", "known_error": "It was 4% from the measured density (root mean square) in 45 oxide glasses and dense films.", "g_per_cm3": 2.06}, "thermal_conductivity": {"method": "Calculated by the harmonic theory of Allen and Feldman, in r²SCAN+rVV10 without spin, by our plane-wave PAW DFT code. That relaxed each cell's atoms again at its volume, to 0.003 eV/Å, and found its force constants by perturbation theory, at 500 eV and Γ. They were interpolated to 4×4×4 wavevectors, with the long-ranged forces of the Born charges. A mode's diffusivity sums its couplings to the others by the heat flux, and we gave that sum's delta function a Gaussian's standard deviation of 1.5 to 1.6 meV, which is four spacings of the lower half of the modes. The modes have Bose–Einstein statistics, and the structure is frozen at every temperature. Anharmonicity, the long free paths of sound waves, any electrons' heat and a film's interfaces are left out.", "known_error": "It usually reads low, and it failed its check on films. For about 55 bulk oxide glasses at room temperature, it gave a median 0.8 of the measured value, and 0.65 to 1.1 for eight in ten. About a quarter of those were measured as diffusivities, which we multiplied by our own heat capacities. For 19 oxide and nitride films the median was 0.8 too, but that range was 0.5 to 1.6, and it predicted the changes between one laboratory's films no better than assuming none. In–Zn and In–Ga–Zn oxides read 0.45 to 0.75, and no oxide of Hf or Zr could be checked. Other temperatures are nearly unchecked, and the cold values can be much lower still, as Si₃N₄'s was at 100 K.", "numerical_tests": "In tests on three to fourteen oxide cells each, other k-points, a higher cutoff or HSE06 moved the value at 300 K by under 2%. Twice the atoms moved Al₂O₃'s by 2%, and SiO₂'s by −1 ± 8%. VASP's force constants, with our own sum, agreed within 3% in two cells.", "cautions": ["Some of these results are doubtful; see the notes after them."], "at_300_k_w_per_m_k": 0.634, "its_standard_error_over_the_cells": 0.02, "by_cell_at_300_k_w_per_m_k": {"1": 0.611, "2": 0.576, "3": 0.563, "4": 0.686, "5": 0.707, "6": 0.662}, "thermal_diffusivity_at_300_k_mm2_per_s": 0.362, "by_temperature_w_per_m_k": {"100 K": 0.341, "150 K": 0.452, "200 K": 0.53, "250 K": 0.588, "300 K": 0.634, "400 K": 0.7, "500 K": 0.744, "600 K": 0.774}, "notes_on_the_results": {"cautions": ["In cells 2, 5 and 6, some interpolated modes away from Γ are imaginary, and are left out."]}}, "minimum_thermal_conductivity": {"method": "Cahill and Pohl's formula, for comparison, with the speeds of sound from Voigt's averages of VASP's r²SCAN+rVV10 elastic constants. For those a learned potential proposed how the ions follow a strain.", "known_error": "For about 75 oxides and nitrides, the value at 300 K was a median 1.0 times the measured one, and 0.7 to 1.6 for eight in ten. Such cells' Young's moduli average about a fifth under the measured ones, so the speeds are probably a tenth low.", "longitudinal_and_transverse_speeds_km_per_s": [4.72, 2.71], "at_300_k_w_per_m_k": 0.88, "at_high_temperature_w_per_m_k": 0.97}, "thermodynamics": {"method": "Our harmonic sums over the same r²SCAN+rVV10 modes of our DFT code, at constant volume.", "known_error": "They weren't checked against measurements. They leave out anharmonicity, expansion, the glass transition and the configurational entropy.", "heat_capacity_j_per_g_k": {"100 K": 0.356, "150 K": 0.514, "200 K": 0.645, "250 K": 0.755, "300 K": 0.849, "400 K": 0.997, "500 K": 1.1, "600 K": 1.18}, "vibrational_entropy_at_300_k_j_per_k_and_mole_of_atoms": 15.9, "zero_point_energy_mev_per_atom": 107.0}, "vibrations": {"method": "Our sums over the same harmonic r²SCAN+rVV10 modes and Allen–Feldman diffusivities of our DFT code, with the cells pooled. A participation ratio is 1 where all atoms share a mode's energy equally.", "known_error": "They weren't checked against measurements. In four cells of various glasses, VASP's wavenumbers agreed within about 5 cm⁻¹ (root mean square). So small a cell describes the lowest band poorly, and overstates a localised mode's participation ratio.", "columns": ["per cent of the modes", "their mean diffusivity in mm²/s", "per cent of the conductivity at 300 K", "their mean participation ratio at Γ", "per cent of the infrared intensity at Γ, by the Born charges of every cell"], "by_wavenumber_per_cm": {"0 to 100": [9.0, 0.599, 24.9, 0.34, 0.3], "100 to 200": [14.1, 0.422, 26.7, 0.31, 1.0], "200 to 300": [11.4, 0.368, 17.4, 0.33, 1.4], "300 to 400": [9.2, 0.327, 11.2, 0.38, 2.3], "400 to 500": [8.4, 0.298, 8.1, 0.38, 4.2], "500 to 600": [6.9, 0.199, 3.7, 0.27, 3.8], "600 to 700": [6.9, 0.185, 2.8, 0.23, 3.5], "700 to 800": [5.5, 0.202, 2.0, 0.24, 3.1], "800 to 900": [4.0, 0.169, 0.9, 0.21, 5.9], "900 to 1000": [4.4, 0.132, 0.6, 0.17, 9.4], "1000 to 1100": [5.2, 0.158, 0.6, 0.16, 17.3], "1100 to 1200": [5.5, 0.188, 0.6, 0.16, 13.4], "1200 to 1300": [2.0, 0.139, 0.1, 0.09, 6.4], "1300 to 1400": [3.0, 0.178, 0.2, 0.09, 13.4], "1400 to 1500": [2.7, 0.207, 0.1, 0.08, 9.2], "1500 to 1600": [1.1, 0.073, 0.0, 0.03, 2.9], "1600 to 1700": [0.1, 0.027, 0.0, 0.02, 0.3], "1900 to 2000": [0.1, 0.012, 0.0, 0.02, 0.4], "2000 to 2100": [0.4, 0.044, 0.0, 0.03, 1.7]}}, "dielectric_response": {"method": "Perturbation theory in r²SCAN+rVV10 by our DFT code, on a shifted 2×2×2 mesh, with the ions' part from the harmonic modes at Γ. One soft mode can dominate that part in a cell, so these are medians over every cell.", "known_error": "These weren't themselves checked against measurements. In 356 oxide cells both constants were a median 2% above those of a method in VASP, whose static constant erred by about 25% against measured oxides. That one was 1.6 to 1.8 times too high for five of nine films with much La or Zr, and only 0.4 to 0.6 of the four highest measured constants, those of Nb₂O₅, SrTa₂O₆, LaLuO₃ and a bismuth borate.", "electronic_dielectric_constant": 2.12, "static_dielectric_constant": 4.8, "mean_born_charges_e": {"B": 2.11, "Na": 1.07, "O": -1.55, "Si": 3.12}}, "notes_on_the_results": {"caution": ["In these cells, as last relaxed in r²SCAN+rVV10 by our DFT code, boron has only two neighbours within 2 Å at 10 of 108 sites. The learned potential's fast quench often leaves such atoms, which a real glass needn't have. In r²SCAN+rVV10, cells with them typically have a harmonic mode at 1,800 to 2,100 cm⁻¹, which cells without them lack."]}, "run_times": ["r²SCAN+rVV10 relaxation, perturbation theory with a field and Allen–Feldman sums in our DFT code, 6 runs (98 to 103 atoms): 385 to 594 s each on 16 vCPUs (AMD EPYC)."]}